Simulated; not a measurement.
{"material": "amorphous C₅₈H₂₃Si₁₃N₆ at 2.253 g/cm³", "family": "covalent amorphous films", "design": {"base": "C", "second": "N", "second_percent": 6, "third": "Si", "third_percent": 13, "fourth": "H", "fourth_percent": 23, "packing": 82}, "nominal_atomic_percent": {"C": 58.0, "H": 23.0, "N": 6.0, "Si": 13.0}, "method": "One cell of this glass, which learned potentials quenched from the melt and DFT then relaxed. One cell's values scatter about the glass's. Springs hindered gas molecules from forming while it was hot, and where there is Si they also hinder any O from bonding to C or H. The density is an input. So fast a quench leaves far more dangling bonds than a real film has, and the composition may really crystallise or unmix. VASP then calculated the cells in r²SCAN+rVV10 at one k-point, without spin. A cell counts as relaxed if no force is over 0.15 eV/Å. A learned potential proposes how the ions follow a strain or a field, and directions in which it slides are pinned. That can leave one cell's modulus a fifth too high. The moduli are Voigt's averages, an upper bound. Neighbours are counted within 0.4 Å of the sum of their covalent radii but not across four-membered rings, and their means are over the atoms other than hydrogen. The mean bond length averages each kind of bond's median, and leaves out bonds to hydrogen. The formation energy is from the elements' crystals and molecules, whose runs had their own cutoff and k-meshes, with no correction. The electrons' responses are plain r²SCAN's. The spectrum is of independent electrons on a finer mesh, with the empty bands raised by HSE06's shift. The index is at 633 nm, from ε∞ in a finite field, with that spectrum's dispersion. A defect's absorption can pull a cell's index below √ε∞.", "check_against_measurements": {"summary": "Against measurements on deposited films, at their measured densities, this method's mean error, and its root-mean-square error in a change, were: Young's modulus 15% high and 31% (9 cases, and 4 with no value); index 31% high and 76% (10 cases, and 7 with no value); dielectric constant κ 4% low and 23% (13 cases, and 1 with no value). Over amorphous materials of all sorts, they were 1% high and 2% for 50 bond lengths, and 1% high and 13% for 53 coordination numbers. The index did no better than predicting no change. No formation energy or thermal conductivity was compared.", "properties": {"Young's modulus": {"bar": "missed, with an error in a change of 31%, against a bar of 22% and 143% for predicting no change", "least_change_taken_as_resolved": "37%"}, "dielectric constant κ": {"bar": "missed, with an error in a change of 23%, against a bar of 15% and 40% for predicting no change", "least_change_taken_as_resolved": "27%"}, "mean bond length": {"bar": "missed, with an error in a change of 2.7% among films, against a bar of 2% and 22% for predicting no change", "least_change_taken_as_resolved": "4%"}, "mean coordination number": {"bar": "missed, with an error in a change of 13% (15% among films), against a bar of 10% and 69% for predicting no change", "least_change_taken_as_resolved": "17%"}}, "failed": {"refractive index": "an error in a change of 76%, against a bar of 3.5% and 18% for predicting no change"}}, "atoms_in_the_cell": {"C": 67, "H": 27, "N": 7, "Si": 15}, "density_g_per_cm3": 2.253, "youngs_modulus_gpa": 190.201, "mean_coordination": 3.449, "mean_bond_length_angstrom": 1.637, "formation_energy_ev_per_atom": 0.174, "pressure_gpa": 0.941, "bulk_modulus_gpa": 129.227, "shear_modulus_gpa": 75.796, "failures": [], "structure_from_the_learned_potential": {"cubic_cell_side_angstrom": 9.986, "positions_angstrom": {"C": [[6.973, 3.981, 9.846], [8.515, 5.895, 9.85], [1.64, 3.442, 1.441], [7.658, 8.962, 2.616], [5.479, 1.113, 7.459], [2.754, 4.566, 6.954], [9.16, 2.386, 0.262], [1.214, 6.12, 6.443], [6.852, 2.529, 4.068], [3.04, 5.795, 7.683], [9.321, 3.755, 0.536], [6.0, 4.863, 9.456], [9.163, 8.396, 9.032], [5.813, 1.999, 6.342], [8.166, 3.296, 4.192], [8.24, 4.55, 0.173], [9.466, 2.602, 3.859], [0.787, 3.13, 4.408], [3.113, 2.864, 3.306], [3.765, 6.089, 3.926], [4.14, 5.797, 8.499], [1.48, 7.784, 8.304], [7.986, 1.771, 9.935], [1.698, 4.858, 6.066], [6.169, 6.25, 9.502], [1.337, 9.143, 3.393], [1.402, 2.136, 1.203], [6.673, 2.509, 9.985], [0.649, 4.294, 0.765], [8.127, 4.551, 4.907], [0.965, 7.651, 3.0], [9.479, 0.264, 7.469], [4.199, 3.363, 8.46], [8.137, 9.88, 6.71], [2.414, 8.252, 9.55], [0.514, 9.337, 4.796], [6.856, 1.788, 5.457], [0.538, 1.797, 0.052], [9.407, 4.843, 5.73], [4.021, 4.399, 1.61], [9.847, 6.345, 5.929], [4.751, 4.582, 8.804], [6.876, 5.005, 5.771], [5.573, 3.356, 3.703], [2.119, 2.483, 4.191], [2.885, 9.198, 3.133], [1.989, 6.716, 7.438], [3.227, 3.364, 7.454], [0.161, 7.45, 8.936], [8.163, 0.323, 9.76], [9.42, 9.856, 8.935], [7.767, 0.218, 3.172], [4.89, 6.873, 9.177], [5.073, 1.084, 3.117], [4.079, 6.575, 5.059], [0.693, 0.359, 9.701], [6.683, 1.297, 3.097], [4.568, 2.456, 3.425], [2.855, 3.701, 2.195], [0.919, 5.49, 0.18], [7.044, 9.347, 9.373], [7.912, 0.877, 5.618], [7.455, 6.788, 9.587], [7.841, 8.11, 9.342], [9.176, 4.237, 7.14], [9.869, 6.261, 9.624], [0.716, 4.167, 5.282]], "H": [[5.113, 2.788, 6.098], [0.132, 4.131, 7.674], [2.394, 1.778, 4.972], [5.949, 4.555, 5.421], [9.601, 1.351, 7.397], [2.822, 2.439, 7.071], [4.945, 7.791, 8.598], [0.65, 9.805, 0.669], [1.665, 8.288, 0.355], [0.451, 7.524, 2.04], [3.695, 5.087, 0.843], [8.306, 8.901, 6.232], [1.919, 1.355, 1.734], [8.583, 8.436, 2.409], [8.451, 9.95, 0.768], [0.913, 2.402, 9.19], [9.543, 2.495, 2.766], [6.292, 2.466, 1.037], [6.9, 1.708, 2.116], [6.978, 4.732, 6.816], [1.932, 5.846, 0.107], [8.536, 4.875, 7.733], [4.601, 3.642, 1.076], [8.705, 3.257, 7.048], [0.848, 9.834, 2.693], [9.19, 6.82, 6.667], [6.23, 9.314, 0.103]], "N": [[3.877, 0.809, 0.035], [4.973, 8.601, 1.418], [5.346, 8.604, 6.914], [6.391, 6.284, 2.799], [2.616, 0.132, 7.336], [5.515, 8.536, 4.214], [6.882, 6.48, 5.578]], "Si": [[6.068, 8.04, 2.647], [5.538, 7.53, 5.603], [2.51, 0.039, 9.124], [9.763, 7.492, 4.417], [4.188, 9.969, 6.611], [3.825, 7.518, 0.593], [7.708, 6.309, 4.01], [5.018, 1.863, 9.083], [9.173, 0.716, 4.323], [1.076, 9.382, 6.767], [2.782, 7.293, 2.734], [4.291, 9.763, 4.284], [5.115, 5.055, 3.007], [6.556, 9.638, 7.633], [4.113, 0.103, 1.714]]}}, "structure_relaxed_by_dft": {"cubic_cell_side_angstrom": 9.986, "positions_angstrom": {"C": [[6.969, 3.988, 9.887], [8.523, 5.906, 9.875], [1.632, 3.449, 1.47], [7.687, 8.955, 2.607], [5.457, 1.118, 7.424], [2.783, 4.589, 6.917], [9.169, 2.399, 0.243], [1.215, 6.129, 6.424], [6.877, 2.531, 4.05], [3.053, 5.814, 7.656], [9.332, 3.762, 0.53], [5.996, 4.865, 9.463], [9.165, 8.405, 9.065], [5.854, 2.065, 6.361], [8.189, 3.292, 4.159], [8.235, 4.564, 0.211], [9.479, 2.605, 3.864], [0.798, 3.15, 4.394], [3.122, 2.885, 3.331], [3.751, 6.09, 3.924], [4.159, 5.812, 8.477], [1.475, 7.816, 8.275], [7.986, 1.787, 9.923], [1.714, 4.882, 6.031], [6.17, 6.255, 9.529], [1.321, 9.145, 3.384], [1.379, 2.144, 1.235], [6.676, 2.516, 9.98], [0.664, 4.296, 0.759], [8.141, 4.56, 4.882], [0.958, 7.646, 3.005], [9.464, 0.258, 7.481], [4.188, 3.37, 8.454], [8.147, 9.845, 6.707], [2.399, 8.247, 9.546], [0.514, 9.318, 4.808], [6.881, 1.803, 5.474], [0.544, 1.812, 0.052], [9.408, 4.822, 5.731], [3.992, 4.444, 1.616], [9.828, 6.329, 5.95], [4.763, 4.592, 8.788], [6.885, 4.991, 5.762], [5.586, 3.359, 3.689], [2.131, 2.474, 4.197], [2.877, 9.209, 3.112], [2.006, 6.741, 7.402], [3.238, 3.38, 7.426], [0.163, 7.456, 8.926], [8.155, 0.339, 9.758], [9.415, 9.87, 8.954], [7.791, 0.223, 3.163], [4.883, 6.875, 9.214], [5.091, 1.081, 3.117], [3.976, 6.627, 5.081], [0.686, 0.37, 9.717], [6.705, 1.304, 3.088], [4.58, 2.463, 3.417], [2.825, 3.78, 2.246], [0.937, 5.494, 0.171], [7.036, 9.357, 9.375], [7.901, 0.842, 5.605], [7.455, 6.796, 9.62], [7.841, 8.12, 9.389], [9.189, 4.161, 7.121], [9.878, 6.261, 9.615], [0.729, 4.195, 5.248]], "H": [[5.178, 2.888, 6.153], [0.153, 4.007, 7.636], [2.367, 1.683, 4.915], [5.956, 4.536, 5.421], [9.587, 1.346, 7.377], [2.833, 2.457, 7.028], [4.939, 7.817, 8.667], [0.649, 9.818, 0.69], [1.658, 8.293, 0.36], [0.458, 7.519, 2.035], [3.69, 5.121, 0.827], [8.307, 8.852, 6.245], [1.908, 1.354, 1.752], [8.61, 8.44, 2.356], [8.391, 9.973, 0.789], [0.956, 2.404, 9.192], [9.553, 2.435, 2.77], [6.218, 2.398, 1.003], [6.904, 1.708, 2.096], [7.013, 4.701, 6.804], [1.949, 5.863, 0.115], [8.571, 4.781, 7.762], [4.596, 3.673, 1.121], [8.694, 3.193, 6.994], [0.824, 9.848, 2.695], [9.181, 6.803, 6.699], [6.221, 9.327, 0.106]], "N": [[3.886, 0.795, 0.037], [4.97, 8.598, 1.448], [5.312, 8.589, 6.924], [6.427, 6.282, 2.797], [2.612, 0.158, 7.353], [5.516, 8.522, 4.227], [6.858, 6.474, 5.57]], "Si": [[6.099, 8.037, 2.655], [5.49, 7.498, 5.617], [2.51, 0.041, 9.137], [9.753, 7.478, 4.427], [4.182, 9.963, 6.626], [3.81, 7.524, 0.613], [7.709, 6.312, 4.032], [5.01, 1.866, 9.053], [9.164, 0.708, 4.346], [1.077, 9.387, 6.806], [2.777, 7.271, 2.771], [4.296, 9.745, 4.276], [5.113, 5.088, 3.025], [6.544, 9.636, 7.616], [4.125, 0.116, 1.719]]}}, "run_times": ["melt and quenches on learned NEPs in LAMMPS, and an anneal on PET-MAD-S 1.6, 6 runs (116 to 119 atoms): 6,453 to 7,097 s each on 4 vCPUs (AMD EPYC).", "r²SCAN+rVV10 relaxation in VASP, 5 runs (116 to 119 atoms): 419 to 567 s each on 16 vCPUs (AMD EPYC, Intel Xeon).", "r²SCAN response to a field in VASP, with no result, 2 runs: 36 to 53 s each on 16 vCPUs (Intel Xeon).", "r²SCAN+rVV10 elastic constants in VASP, 5 runs (116 to 119 atoms): 634 to 971 s each on 16 vCPUs (AMD EPYC).", "HSE06 levels in VASP, 3 runs (117 to 119 atoms): 80 to 98 s each on 16 vCPUs (AMD EPYC).", "r²SCAN optical spectrum in VASP, 3 runs (117 to 119 atoms): 273 to 535 s each on 16 vCPUs (AMD EPYC, Intel Xeon).", "r²SCAN response to a field in VASP (119 atoms): 2,428 s on 16 vCPUs (AMD EPYC).", "r²SCAN+rVV10 force constants in VASP (119 atoms): 515 s on 16 vCPUs (AMD EPYC)."]}